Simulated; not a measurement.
{"formula": "La2MnIr3Sb4", "space_group": "P-4m2", "property": "Bader charges", "method": {"name": "r²SCAN, with Bader's analysis of the density", "program": "our DFT code", "known_error": "In our tests on over 100 crystals, our DFT code's and VASP's mean charges of an element differed by 0.01 e in the median, and by about 0.3 e at most, in perchlorates, where our DFT code's match a calculation with all the electrons."}, "notes": ["Sites are numbered by element in the order of the structure's list, and are given only where an element's atoms differ by 0.05 e or more.", "A Bader charge is not an oxidation state: in a salt it's usually smaller, and in an alloy it also counts how the atoms share the space.", "Our own script averages the atoms' charges, and gives any maximum of the density on a bond between two like atoms of a non-metal or metalloid to those atoms.", "Electrons between the atoms, as in an electride, count as an atom's unless the density has a maximum there.", "The values leave out spin–orbit coupling.", "The remaining notes are on the crystal's structure and ground state.", "r²SCAN can give a metal moments that are too large, or that the real one lacks, and can choose the wrong order."], "caution": "The crystal's structure or ground state is in some doubt; see the notes after the results.", "structure": {"cell": {"a": 4.569, "c": 10.684}, "sites": [["La", "2g", 0, 0.5, 0.252], ["Mn", "1a", 0, 0, 0], ["Ir", "1b", 0.5, 0.5, 0], ["Ir", "2g", 0, 0.5, 0.6189], ["Sb", "1c", 0.5, 0.5, 0.5], ["Sb", "1d", 0, 0, 0.5], ["Sb", "2g", 0, 0.5, 0.8644]], "relaxed_in": "r²SCAN", "starting_structure": "a calculated one from the Alexandria database"}, "values": {"mean_charges_e": {"La": 1.6, "Mn": 0.59, "Ir": -1.29, "Sb": 0.02}, "charges_of_unlike_sites_e": {"Ir1": -1.21, "Ir2": -1.34, "Sb1": 0.39, "Sb2": 0.38, "Sb3": -0.34}, "mean_basin_volumes_Å3": {"La": 22.5, "Mn": 14.6, "Ir": 24.6, "Sb": 22.3}}, "ground_state": {"method": "r²SCAN", "program": "our DFT code", "energy_above_hull_meV_per_atom": 97, "magnetic_order": "ferromagnetic", "kind_of_order_is_decided_in_this_method": false}, "notes_on_the_results": {"notes": ["The remaining notes are on the crystal's structure and ground state.", "The magnetic order is undecided, since the lowest states are too close to rank with confidence."]}, "run_times": {"this_property": ["Our DFT code, r²SCAN single point with Bader charges (10 atoms, 512 k-points, spin-polarised): 29 s on 16 vCPUs (AMD EPYC)."]}}